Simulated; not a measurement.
{"formula": "Zn3WN4", "space_group": "Pmn2_1", "property": "point defect", "of": {"defect": "Zn on W's site"}, "method": {"name": "HSE06 supercell at one k-point, with the atoms held where r²SCAN left them after a search in PBEsol, and corrected for its size", "program": "VASP 6.6.1, with our DFT code for the band gap and the permittivities, and pydefect 0.10.1 for the correction", "known_error": "This sort of defect wasn't checked systematically, but donors' levels deeper than 0.1 eV were 0.3 eV from measured ones on average, and anion vacancies' 0.5 eV."}, "notes": ["Charges from +4 to −4 were calculated, in a supercell of 64 atoms whose images lie 10.1 Å apart. There, at one mean-value k-point, away from Γ, VASP relaxed 36 defect structures with PBEsol, and then, with r²SCAN, the best at each charge that the defect held. A relaxation stops, often at its first step in the second functional, once it is predicted to gain under 4 meV more in the first or 8 meV in the second, and that gain is counted. One that runs out of steps may have up to 50 meV left. The size correction (after Kumagai and Oba) uses a static permittivity of 11.4 to 13.6 by axis.", "Each charge's spin was chosen at a k-point that splits degenerate levels, and in PBEsol unless another came close there, so a higher one may be the true one. This Zn has no valence electron left to give once the defect's charge is −4, so at +2 the further holes are on the host's atoms. Only the nearest neighbours are listed, so longer bonds may be left out.", "The remaining notes are on the crystal's structure and ground state.", "The gap in r²SCAN is typically 20 to 30% too narrow, by our tests."], "caution": "Some of these results are doubtful; see the notes after them.", "values": {"host_band_gap_eV": 3.84, "stable_charges": null, "transition_levels": [{"charges": "+3/+2", "above_valence_band_eV": 0.07, "below_conduction_band_eV": 3.77}, {"charges": "+2/+1", "above_valence_band_eV": 1.46, "below_conduction_band_eV": 2.38}, {"charges": "+1/-2", "above_valence_band_eV": null, "below_conduction_band_eV": null}, {"charges": "-2/-3", "above_valence_band_eV": 2.16, "below_conduction_band_eV": 1.69}, {"charges": "-3/-4", "above_valence_band_eV": 2.82, "below_conduction_band_eV": 1.02}]}, "structure": {"cell": {"a": 6.514, "b": 5.634, "c": 5.309}, "sites": [["Zn", "2a", 0, 0.1676, 0], ["Zn", "4b", 0.2487, 0.3324, 0.4993], ["W", "2a", 0, 0.83, 0.5], ["N", "2a", 0, 0.1433, 0.6163], ["N", "2a", 0, 0.8292, 0.1498], ["N", "4b", 0.2366, 0.6735, 0.6159]], "relaxed_in": "r²SCAN", "starting_structure": "a calculated one from the Materials Project"}, "ground_state": {"method": "r²SCAN", "program": "our DFT code", "energy_above_hull_meV_per_atom": 0, "magnetic_order": "none"}, "notes_on_the_results": {"notes": ["VASP then ran HSE06 on nine of the defect's structures and on the perfect cell, with the atoms held. Those are the states that were stable in r²SCAN or might become so, and the hybrid hasn't tested any other charge. The valence-band top is the perfect cell's highest level, moved by r²SCAN's step from its k-point to the true top, and the gap of 3.8 eV is HSE06's by our DFT code. These values leave out spin–orbit coupling, which hardly changes the ground state's gap.", "The study in r²SCAN has these doubts. The energy at a charge of +3 turns on whether one of its orbitals shifts with a band edge from r²SCAN to HSE06, so neither that nor its levels are settled. The closed shell at a charge of 0 came out unstable beside a stable open one, from whose structure it wasn't started. So a lower form or spin of it may have been missed, and its energy and levels aren't settled. That charge may be the lowest in mid-gap, so the energy there isn't settled. Whether a charge more positive than +2 is stable isn't known, since that turns on an energy that this method can't give. The hybrid ran only on its structures, so a level beside a charge of 0 isn't settled here either.", "As the Fermi level rises through the gap, the defect's charge seems to go from +3 to +2, then +1, then −2, then −3, then −4. (+3/+2) lies 0.07 eV above the valence-band top and 3.77 eV below the conduction-band bottom. (+2/+1) lies 1.46 eV above the valence-band top and 2.38 eV below the conduction-band bottom. (+1/−2) isn't settled, and came out 1.97 eV above the valence-band top and 1.87 eV below the conduction-band bottom. It takes more than one electron at once (negative U), and there the charge 0 lies 0.14 eV higher and −1 lies 0.36 eV higher. (−2/−3) lies 2.16 eV above the valence-band top and 1.69 eV below the conduction-band bottom. (−3/−4) lies 2.82 eV above the valence-band top and 1.02 eV below the conduction-band bottom.", "Counting from the valence-band top, the study from r²SCAN's energies, in the same gap, has (+3/+2) at 0.27 eV; (+2/+1) at 1.51 eV; (+1/−2) at 1.75 eV; (−2/−3) at 2.34 eV; (−3/−4) at 2.88 eV. Not all of that study's levels are settled.", "At a charge of −4, it has 4 N at 2.00 Å, where W had 4 N at 1.87 Å. At a charge of −3, with one unpaired electron and 46% of the atoms' spin on one N, it has 4 N at 1.96 to 2.04 Å, where W had 4 N at 1.87 Å. At a charge of −2, with two unpaired electrons and 62% of the atoms' spin on three N, it has 4 N at 1.93 to 2.03 Å, where W had 4 N at 1.87 Å. At a charge of +1, with one unpaired electron and 56% of the atoms' spin on one N, it has 3 N at 1.83 to 2.05 Å, where W had 4 N at 1.87 Å (of which 1 N is now 2.69 Å away), and lies 0.7 Å off the site, and one N atom has moved 2.1 Å off its site, and two N have formed a bond of 1.21 Å. At a charge of +2, it has 3 N at 1.81 to 2.09 Å, where W had 4 N at 1.87 Å (of which 1 N is now 2.78 Å away), and lies 0.9 Å off the site, and one N atom has moved 2.1 Å off its site, and two N have formed a bond of 1.14 Å.", "At a charge of 0, HSE06 leaves a force of 1.9 eV/Å, net of any in the perfect cell, on an atom of a localised state that misses being stable by 0.14 eV, so that state might gain up to some tenths of an eV by relaxing.", "That near the valence-band top, and at so high a charge, (+3/+2) may not lie in the gap at all, given the error of the correction for the cell's size.", "HSE06 often makes so wide a gap too narrow, by a few tenths of an eV or, in the widest, by over 2 eV, so levels may lie further from one edge or both than is given, and one just inside the true gap may be missed."]}, "run_times": {"this_property": ["Our DFT code, r²SCAN single point (16 atoms, 48 k-points): 11 s on 4 vCPUs (AMD EPYC).", "Our DFT code, HSE06 single point with band energies (16 atoms, 54 k-points, bands at 6 k-points): 1.8 min on 16 vCPUs (AMD EPYC).", "Our DFT code, r²SCAN single point with band energies (16 atoms, 108 k-points, bands at 4 k-points): 21 s on 4 vCPUs (AMD EPYC).", "Our DFT code, r²SCAN DFPT Γ-point phonons, permittivity and Born charges with their ground state (16 atoms, 48 k-points, further k-points of its own for the field's response): 45 s on 16 vCPUs (AMD EPYC).", "pydefect, finite-size charge corrections, 53 runs: 2 to 4 s each on 4 vCPUs, summing to 2.3 min.", "Its runs, timed or not, include those on the perfect crystal, and the semilocal search for the defect's structures."]}}